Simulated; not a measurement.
{"formula": "RhPtSn", "space_group": "P6_3/mmc", "property": "optical response and colour of a metal", "method": {"name": "r²SCAN", "program": "dft", "known_error": "In our tests on 21 metals, its reflectance near 633 nm missed the measured one by 4 percentage points in the median, but by 19 to 28 in copper, TiN and AuAl₂, and in an earlier test by 38 in VN."}, "notes": ["The spectrum is that of independent particles, without local fields or spin–orbit coupling. The free electrons' damping isn't calculated, but taken as 0.1 eV. The transitions between bands are smeared by 0.1 eV, and their lifetimes, which would smooth peaks and dips, are left out.", "A reflectance is a flat surface's at normal incidence, and the colour is that of its mirror reflection in daylight. They and ε are means over polarisations. The film is free-standing and has that mean ε, and the sunlight is AM1.5G. The sphere is far smaller than the wavelength, and a value for a range is a mean over photon energy.", "The lowest plasmon is taken as the first energy at which ε₁ rises through zero with an ε₂ under 2, or under 5 if that zero is sharp. The strongest peak of energy loss can lie far higher. Over 8 eV ε₁ often grazes zero, so the plasmon can be many eV wide, and another zero could have counted. Its energy hasn't been tested against measurement."], "values": {"unscreened_plasma_energy_of_free_electrons_eV": 4.5, "least_unscreened_plasma_energy_over_polarisations_eV": 3.05, "polarisation_of_plasmon_and_onset": "across c", "lowest_plasmon_eV": 19.37, "interband_onset_eV": null, "reflectance_percent": {"450 nm": 43, "550 nm": 47, "633 nm": 50, "650 nm": 51}, "permittivity_at_633_nm": {"ε1": -1.1, "ε2": 15}, "interband_ε2": {"0.5 eV": 42, "0.75 eV": 36, "1 eV": 51, "1.25 eV": 31, "1.5 eV": 20, "2 eV": 14, "3 eV": 11, "5 eV": 9.1}, "plasmonic_quality_−ε1/ε2_at_633_nm": 0.07, "colour_CIELAB": {"L*": 74, "a*": 0, "b*": 4, "C*": 4}, "sunlight_absorbed_by_an_opaque_piece_percent": 43, "daylight_through_a_10_nm_film_percent": 31, "width_of_hyperbolic_range_eV": 0.0, "absorption_of_a_small_sphere_in_water_um2_per_um3": {"400 to 700 nm": 18, "700 to 1350 nm": 5.8}, "mean_interband_ε2_from_800_to_2500_nm": 35}, "structure": {"cell": {"a": 4.487, "c": 5.612}, "sites": [["Rh", "2c", "1/3", "2/3", 0.25], ["Pt", "2a", 0, 0, 0], ["Sn", "2d", "1/3", "2/3", 0.75]], "relaxed_in": "r²SCAN", "starting_structure": "a calculated one from the Alexandria database"}, "ground_state": {"method": "r²SCAN", "program": "dft", "energy_above_hull_meV_per_atom": 59, "magnetic_order": "none"}, "notes_on_the_results": {"notes": ["The free electrons' plasma energy is 4.50 eV (5.1 across c and 3.1 along c). The plasmon is given for light polarised across c, where the crystal conducts best. That polarisation's ε₁ first rises through zero at 2.05 eV, but with an ε₂ of 14 that is too damped to count as a plasmon. The lowest zero that is sharp, or has little loss, is the plasmon at 19.37 eV.", "Up to 8 eV, the mean ε₂ of the transitions between bands has local peaks of 51 at 1.0 eV and 10 at 6.6 eV. For light polarised across c, the ε₂ of the transitions between bands is already over 1 at 0.3 eV, the lowest energy that is looked at, so no onset is given. A clear window, in which it stays under 1 just above the plasmon, is looked for only where the plasmon lies under 5 eV.", "At 633 nm, depending on the polarisation, it reflects 49% across c and 52% along c, a contrast of 3 points.", "The absorption of a small sphere of it in water has no strong, clear peak between 0.5 and 5 eV, but rises to 40 μm² per μm³ by 5 eV. The sphere's plasmon needs ε₁ near −3.5 and a small ε₂.", "From 0.40 eV to 1.06 eV, ε₁ is negative for one polarisation and positive for another, and that is the widest of several such stretches. But to count as hyperbolic it has to be larger in size than ε₂ in both, and no such range is 0.05 eV wide. Within that stretch it comes nearest at 0.60 eV, where ε is −49 + 48i across c and 30 + 30i along c."]}, "run_times": {"this_property": ["r²SCAN single point with independent-particle optics (6 atoms, 800 k-points, 101 bands, k·p interpolation between the k-points): 59 s on 4 vCPUs (AMD EPYC)."]}}